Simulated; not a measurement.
{"formula": "EuZrSb2", "space_group": "R-3m", "property": "band gap", "method": {"name": "HSE06, without phonons or spin–orbit coupling", "program": "dft", "known_error": "In our tests HSE06 closed several narrow gaps, of up to 0.3 eV, and an optical one of 0.75 eV. A zero can also be false where the real crystal has a lower symmetry."}, "notes": ["The run keeps the crystal's symmetry, so it could miss a gap that needs orbitals or charges to order.", "The remaining notes are on the crystal's structure and ground state.", "r²SCAN can make the volume of a compound of divalent Eu 5% too small."], "caution": "The crystal's structure or ground state is in some doubt; see the notes after the results.", "values": {"band_gap_eV": 0.0}, "structure": {"cell": {"a": 4.255, "c": 21.874}, "sites": [["Eu", "3a", 0, 0, 0], ["Zr", "3b", 0, 0, 0.5], ["Sb", "6c", 0, 0, 0.2414]], "relaxed_in": "r²SCAN+rVV10", "starting_structure": "a calculated one from the Alexandria database"}, "ground_state": {"method": "r²SCAN+rVV10", "program": "dft", "energy_above_hull_meV_per_atom": 0, "band_gap_eV": 0.0, "band_gap_with_spin_orbit_eV": 0.0, "magnetic_order": "antiferromagnetic"}, "notes_on_the_results": {"notes": ["The remaining notes are on the crystal's structure and ground state.", "r²SCAN puts europium's filled 4f states too high, which often closes a gap. In that functional the crystal's electrons nearly fill whole bands, so the real one may well be a semiconductor.", "Spin–orbit coupling takes the ground state's density of states at the Fermi level from 0.39 to 0.62 per eV per atom. So large a change may come from a sharp peak, and is then unreliable.", "r²SCAN+rVV10 can choose the wrong magnetic order in a metal."]}, "run_times": {"this_property": ["HSE06 single point with band energies (8 atoms, 100 k-points, bands at 6 k-points, spin-polarised): 2.0 min on 16 vCPUs (Intel Xeon).", "HSE06 single point with band energies (8 atoms, 100 k-points, bands at 6 k-points, spin-polarised): 37 s on 32 vCPUs (AMD EPYC).", "PBEsol+U single point, 2 runs (8 atoms, 16 k-points, spin-polarised): 10 to 11 s each on 4 vCPUs (Intel Xeon).", "PBEsol+U search for the lowest filling of the orbitals (8 atoms, 16 k-points, spin-polarised, light settings): 13 s on 4 vCPUs (Intel Xeon).", "Together these used 54 vCPU-minutes."]}}